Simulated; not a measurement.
{"formula": "Cu3NbTe2S2", "space_group": "Cmm2", "property": "electronic permittivity and Born charges", "method": {"name": "HSE06 perturbation theory, with the ions held, on the structure from r²SCAN", "program": "dft", "known_error": "In our tests of HSE06 on 19 crystals without moments, the electronic permittivity was typically 2% from the measured one, and at worst 35% too low."}, "notes": ["The indices and the reflectance, at normal incidence, hold well below the gap and above the vibrations, and the polarisability is by Clausius and Mossotti's relation. A single permittivity is a mean over directions, and the single index and the reflectance follow from the mean electronic permittivity. The principal indices are listed lowest first, and the birefringence is their spread.", "Tensors have x along a and y in the plane of a and b, and a Born tensor is that of the atom at its site's listed position, with a row for each direction of the field. An element's sites are numbered in the structure's order.", "The structure's stability wasn't tested in HSE06.", "The values leave out spin–orbit coupling.", "The remaining notes are on the crystal's structure and ground state.", "r²SCAN puts Cu's and Ag's filled d levels too high, so such a compound's gap is typically 0.6 to 1.1 eV too narrow, and can close."], "caution": "Some of these results are doubtful; see the notes after them.", "values": {"electronic_permittivity": 6.87, "refractive_index": 2.62, "principal_refractive_indices": [2.546, 2.55, 2.763], "birefringence": 0.216, "reflectance_below_the_gap": 0.2, "electronic_polarisability_Å3_per_formula_unit": 29.7, "electronic_permittivity_tensor": [[7.63, 0, 0], [0, 6.48, 0], [0, 0, 6.5]], "born_charges_e": [{"site": "Cu1", "mean": 0.26, "tensor": [[0.3, 0, 0], [0, 0.28, 0], [0, 0, 0.18]]}, {"site": "Cu2", "mean": 0.29, "tensor": [[0.19, -0.03, 0], [-0.05, 0.36, 0], [0, 0, 0.34]]}, {"site": "Nb", "mean": 1.88, "tensor": [[1.76, 0, 0], [0, 1.9, 0], [0, 0, 1.99]]}, {"site": "Te", "mean": -0.46, "tensor": [[-0.96, 0, -0.77], [0, -0.01, 0], [-0.65, 0, -0.41]]}, {"site": "S", "mean": -0.9, "tensor": [[-0.25, 0, 0], [0, -1.44, 0.77], [0, 0.82, -1.01]]}]}, "structure": {"cell": {"a": 7.96, "b": 8.292, "c": 5.693}, "sites": [["Cu", "2a", 0, 0, 0], ["Cu", "4c", 0.25, 0.25, 0.467], ["Nb", "2a", 0, 0, 0.4872], ["Te", "4d", 0.2726, 0, 0.7507], ["S", "4e", 0, 0.2266, 0.2506]], "relaxed_in": "r²SCAN", "starting_structure": "a calculated one, made by putting other elements into a structure from the Materials Project or the Crystallography Open Database and relaxing it with the learned potential PET-OMat"}, "ground_state": {"method": "r²SCAN", "program": "dft", "energy_above_hull_meV_per_atom": 15, "magnetic_order": "none"}, "notes_on_the_results": {"notes": ["Where the gap without exact exchange is narrow or closed, as it is here, HSE06's electronic permittivity can be far off."]}, "run_times": {"this_property": ["HSE06 single point (8 atoms, 3×3×3 k-mesh): 16 s on 16 vCPUs (Intel Xeon).", "HSE06 DFPT permittivity and Born charges with their ground state (8 atoms, 3×3×3 k-mesh, further k-points of its own for the field's response): 2.5 min on 16 vCPUs (Intel Xeon).", "Together these used 44 vCPU-minutes."]}}